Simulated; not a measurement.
{"formula": "ErVO4", "space_group": "I4_1/amd", "property": "relaxed structure and ground state", "method": {"name": "LAK", "program": "VASP 6.6.1", "in_general": "The crystal is relaxed with density functional theory in VASP, a plane-wave PAW code, using LAK, a meta-GGA functional, with spin. DFT starts from a learned potential's guess (PET-MAD or PET-OMat) where that lies near the starting structure, and from the starting structure too where the guess goes far. A few collinear magnetic orders are tried wherever a moment survives, and the relaxation keeps the starting symmetry unless such an order lowers it. All this is at 0 K, for perfectly ordered crystals, without zero-point energy, spin–orbit coupling, a Hubbard U or long-range dispersion forces. VASP gives the energies, forces and stresses, and our own optimiser moves the atoms and the cell, with the stress corrected for the finite cutoff.", "caveats": ["Holding 4f in the core can leave false steps in formation energy against La and Lu, which keep it in the valence. We haven't measured them in LAK. A frozen 4f shell overstates the lanthanides' contraction. In our r²SCAN tests against measured cells, insulators' volumes were typically 2% too large with Pr or Nd and 1 to 2% too small with Dy to Tm, against 0.5% too large with Y, La or Lu.", "Our PAW files hold the 4f electrons of Er in the core, as those of a trivalent ion, so its 4f moments and levels are left out unless a method treats that shell by name."]}, "notes": ["Er is calculated as trivalent, with its 4f electrons held in the core, so their moment and levels are left out.", "Holding 4f in the core can leave false steps in formation energy against La and Lu, which keep it in the valence. We haven't measured them in LAK. A frozen 4f shell overstates the lanthanides' contraction. In our r²SCAN tests against measured cells, insulators' volumes were typically 2% too large with Pr or Nd and 1 to 2% too small with Dy to Tm, against 0.5% too large with Y, La or Lu."], "structure": {"origin_choice": 2, "cell": {"a": 7.094, "c": 6.295}, "sites": [["Er", "4a", 0, 0.75, 0.125], ["V", "4b", 0, 0.25, 0.375], ["O", "16h", 0, 0.0647, 0.2004]], "relaxed_in": "LAK", "starting_structure": "a measured one from the Crystallography Open Database", "before_relaxation": {"space_group": "I4_1/amd", "origin_choice": 2, "cell": {"a": 7.098, "c": 6.272}, "sites": [["Er", "4a", 0, 0.75, 0.125], ["V", "4b", 0, 0.25, 0.375], ["O", "16h", 0, 0.063, 0.2]]}}, "values": {"volume_Å3_per_atom": 13.2, "density_g_per_cm3": 5.92, "formation_energy_eV_per_atom": -3.334, "band_gap_eV": 3.39, "least_direct_gap_eV": 3.39, "magnetic_order_without_4f_moments": "none"}, "measured": ["Measured at an unlisted temperature: a = 7.098 Å and c = 6.272 Å (Baglio and Sovers, Journal of Solid State Chemistry 3, 458, 1971; COD 1527109). The relaxed volume is 0.2% larger. In the measured cell, the relaxed fractional coordinates put every atom within 0.02 Å of its measured place."], "notes_on_the_results": {"notes": ["Relaxed ErVO₄: space group I4_1/amd, 12 atoms in the primitive cell, 13.20 Å³ per atom, 5.92 g/cm³", "Neighbours: Er has 8 O (4 at 2.28 and 4 at 2.43 Å) [distorted ErO₈ triangular dodecahedron]. V has 4 O at 1.71 Å [VO₄ tetrahedron, angles 100 to 114°]. O has 1 V at 1.71 Å and 2 Er at 2.28 and 2.43 Å. The shortest Er–V distance is 3.15 Å, Er–Er 3.88 Å and V–V 3.88 Å.", "Formation energy: −3.334 eV per atom, from hcp Er (space group P6_3/mmc, with weak ferromagnetic 5d moments in LAK), bcc V (space group Im-3m, antiferromagnetic in LAK, unlike the real metal) and O₂ molecules.", "Magnetism: no moments survive from a start with parallel spins. Er's 4f moment is left out, since its 4f electrons are held in the core.", "Band gap (LAK): 3.39 eV, direct, at Γ."]}, "run_times": {"this_calculation": ["The learned potential PET-OMat, first guess at the structure, which DFT may not use (12 atoms): 9 s on 4 vCPUs (AMD EPYC).", "VASP, LAK single point, 2 runs (12 atoms): 2.8 min (3×3×3 k-mesh, spin-polarised, light settings) and 3.2 min (5×5×5 k-mesh) on 4 vCPUs (AMD EPYC).", "The learned potential PET-OMat, finite-difference Hessian to precondition DFT's relaxation (12 atoms): 6 s on 4 vCPUs (AMD EPYC).", "VASP, LAK relaxation (12 atoms, 3×3×3 k-mesh, 3 steps): 4.0 min on 4 vCPUs (AMD EPYC).", "VASP, LAK single point with band energies (12 atoms, 4×4×4 k-mesh, bands at 64 k-points): 8.1 min on 4 vCPUs (AMD EPYC).", "Together these used 74 vCPU-minutes."]}}